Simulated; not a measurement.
{"formula": "SrFeF5", "space_group": "Cm", "property": "magnetic ground state among collinear orders", "method": {"name": "r²SCAN+U (U = 2.5 eV on Fe)", "program": "dft", "known_error": "On oxides and halides with a U in our tests, it told rightly whether a magnet has a net moment or is an antiferromagnet in 158 of 184, missed measured ordered moments by 0.3 μB on average, and gave an order to 10 of 11 that really have none. Its competing phases and elements may have used any of our builds. Put on one zero, their energies agreed within 0.13 meV per atom in nine of ten, but about one magnetic run in fifty ended in another state."}, "notes": ["The moments are spins alone, and a site's is that within a sphere whose radius is about 0.4 of its atom's shortest bond.", "A label such as F1 counts that element's sites, in the structure's order.", "In our tests on five chlorides and bromides, the gap in r²SCAN with a U was up to 1.5 eV too narrow. We have tested no fluoride, whose gap may be several eV too narrow."], "caution": "Some of these results are doubtful; see the notes after them.", "values": {"magnetic_order": "antiferromagnetic", "kind_of_order_is_decided_in_this_method": true, "net_moment_μB_per_formula_unit": 0.0, "site_moments_μB": {"Fe": [4.02, -4.02], "F1": [0.12, -0.12], "F2": [0.1, -0.1], "F3": [0.08, -0.08], "F4": [0.07, -0.07]}, "list_of_orders": [{"order": "the ground state's order (spins opposed in all of the Fe–Fe pairs at 4.00 Å, half at 5.18 Å and all at 5.45 Å)", "energy_meV_per_magnetic_atom": -46}, {"order": "spins opposed in all of the Fe–Fe pairs at 4.00 Å, half at 5.18 Å and none at 5.45 Å", "energy_meV_per_magnetic_atom": -45}, {"order": "spins opposed in none of the Fe–Fe pairs at 4.00 Å, all at 5.18 Å and all at 5.45 Å", "energy_meV_per_magnetic_atom": -0.4}, {"order": "spins opposed in none of the Fe–Fe pairs at 4.00 Å, none at 5.18 Å and all at 5.45 Å", "energy_meV_per_magnetic_atom": -0.4}, {"order": "parallel spins", "energy_meV_per_magnetic_atom": 0}]}, "structure": {"cell": {"a": 9.572, "b": 3.983, "c": 5.457, "beta": 91.39}, "sites": [["Sr", "2a", 0, 0, 0], ["Fe", "2a", 0.3236, 0, 0.5345], ["F", "2a", 0.1569, 0, 0.3509], ["F", "2a", 0.2337, 0, 0.8425], ["F", "2a", 0.4315, 0, 0.2397], ["F", "2a", 0.4965, 0, 0.737], ["F", "2a", 0.8425, 0, 0.5499]], "relaxed_in": "r²SCAN+U (U = 2.5 eV on Fe)", "starting_structure": "a calculated one from the Open Quantum Materials Database"}, "ground_state": {"method": "r²SCAN+U", "program": "dft", "energy_above_hull_meV_per_atom": 51}, "notes_on_the_results": {"notes": ["By their coarse meshes of k-points, the list's energies can be several meV off.", "The crystal's relaxation moved far from the starting structure.", "The crystal lies 51 meV per atom above another structure of this formula, a measured one (COD 1525539) in space group P2_1/c.", "Spins are opposed in all of the Fe–Fe pairs at 3.98 Å and in half at 5.18 Å. The spins form alternating (1 1 −1) layers, 3.1 Å apart. The pairs that F bridges at over 140° are Fe–F–Fe at 3.98 Å (169°), all opposed.", "This is the lowest state found from 11 collinear starts. The list's distances and energies, per Fe, are from rougher runs with fewer k-points, on the structure relaxed from parallel spins. With the two compared states relaxed and with the full k-points, this state lies 46 meV per Fe below parallel spins. The list leaves out further states, from 0.0 up."]}}